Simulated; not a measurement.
{"formula": "Ca3Ni4Ga4", "space_group": "I-43m", "property": "Bader charges", "method": {"name": "r²SCAN, with Bader's analysis of the density", "program": "our DFT code", "known_error": "In our tests on over 100 crystals, our DFT code's and VASP's mean charges of an element differed by 0.01 e in the median, and by about 0.3 e at most, in perchlorates, where our DFT code's match a calculation with all the electrons."}, "notes": ["A Bader charge is not an oxidation state: in a salt it's usually smaller, and in an alloy it also counts how the atoms share the space.", "Our own script averages the atoms' charges, and gives any maximum of the density on a bond between two like atoms of a non-metal or metalloid to those atoms.", "Electrons between the atoms, as in an electride, count as an atom's unless the density has a maximum there."], "structure": {"cell": {"a": 7.326}, "sites": [["Ca", "6b", 0, 0.5, 0.5], ["Ni", "8c", 0.1226, 0.1226, 0.1226], ["Ga", "8c", 0.3053, 0.3053, 0.3053]], "relaxed_in": "r²SCAN", "starting_structure": "a calculated one from the Materials Project"}, "values": {"mean_charges_e": {"Ca": 1.36, "Ni": -0.63, "Ga": -0.39}, "mean_basin_volumes_Å3": {"Ca": 14.3, "Ni": 16.4, "Ga": 22.0}}, "ground_state": {"method": "r²SCAN", "program": "our DFT code", "energy_above_hull_meV_per_atom": 0, "magnetic_order": "none"}, "run_times": {"this_property": ["Our DFT code, r²SCAN single point with Bader charges (11 atoms, 8×8×8 k-mesh): 18 s on 4 vCPUs (AMD EPYC)."]}}